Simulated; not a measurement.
{"formula": "LaMg2Ni", "space_group": "Cmcm", "property": "Raman spectrum", "method": {"name": "harmonic modes at Γ, from force constants by perturbation theory in r²SCAN", "program": "The DFT code, with our own scripts for the modes and their symmetries", "known_error": "In our tests on 8 metals, half of 23 measured Raman lines were met within 2.1%, but three were 13 to 15% off."}, "notes": ["The lines' areas aren't calculated.", "The k-points can move a metal's low modes far: in our tests a denser mesh raised one by half in one metal, and made a large imaginary one real in another."], "caution": "Some of these results are doubtful; see the notes after them.", "structure": {"cell": {"a": 4.308, "b": 10.076, "c": 8.223}, "sites": [["La", "4c", 0, 0.0549, 0.25], ["Mg", "8f", 0, 0.3425, 0.0546], ["Ni", "4c", 0, 0.7818, 0.25]], "relaxed_in": "r²SCAN", "starting_structure": "a measured one from the Crystallography Open Database"}, "values": {"lines_allowed_by_symmetry": 12, "strongest_line_cm-1": null, "strongest_line_percent_of_area": null, "strongest_line_efficiency_1e-9_per_cm_per_sr": null, "total_efficiency_1e-9_per_cm_per_sr": null, "lines": [{"frequency_cm-1": 66, "symmetry": "B1g", "kinetic_energy_and_motion": "La 95%"}, {"frequency_cm-1": 79, "symmetry": "Ag", "kinetic_energy_and_motion": "La 82%"}, {"frequency_cm-1": 90, "symmetry": "Ag", "kinetic_energy_and_motion": "Ni 86%"}, {"frequency_cm-1": 90, "symmetry": "B3g", "kinetic_energy_and_motion": "La 92%"}, {"frequency_cm-1": 111, "symmetry": "B1g", "kinetic_energy_and_motion": "Ni 94%"}, {"frequency_cm-1": 140, "symmetry": "B3g", "kinetic_energy_and_motion": "Ni 92%"}, {"frequency_cm-1": 208, "symmetry": "B3g", "kinetic_energy_and_motion": "Mg 98%"}, {"frequency_cm-1": 232, "symmetry": "Ag", "kinetic_energy_and_motion": "Mg 100%"}, {"frequency_cm-1": 253, "symmetry": "B3g", "kinetic_energy_and_motion": "Mg 100%"}, {"frequency_cm-1": 260, "symmetry": "Ag", "kinetic_energy_and_motion": "Mg 95%"}, {"frequency_cm-1": 260, "symmetry": "B1g", "kinetic_energy_and_motion": "Mg 98%"}, {"frequency_cm-1": 262, "symmetry": "B2g", "kinetic_energy_and_motion": "Mg 100%"}], "optical_modes_by_where_symmetry_allows_them": {"Raman": "4Ag + 3B1g + B2g + 4B3g", "infrared": "3B1u + 3B2u + 2B3u", "neither Raman nor infrared": "Au"}}, "ground_state": {"method": "r²SCAN", "program": "dft", "energy_above_hull_meV_per_atom": 0, "magnetic_order": "none"}, "notes_on_the_results": {"notes": ["In r²SCAN the crystal has no gap, so any laser would be in resonance.", "A separate calculation of its harmonic spectrum, by frozen waves, found no imaginary mode at its own wavevectors."]}, "run_times": {"this_property": ["r²SCAN DFPT Γ-point phonons with their ground state (8 atoms, 540 k-points): 9.8 min on 16 vCPUs (AMD EPYC)."]}}